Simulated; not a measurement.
{"formula": "Pt2ZrAl", "space_group": "Pnma", "property": "relaxed structure and formation energy", "method": {"name": "r²SCAN", "program": "our DFT code", "known_error": "On alloys and other crystals with few anions or none in our tests, it missed measured formation enthalpies by 0.05 eV per atom and volumes by 1.5% on average. Its competing phases and elements may have used any of our builds. Put on one zero, their energies agreed within 0.13 meV per atom in nine of ten, but about one magnetic run in fifty ended in another state."}, "notes": ["A learned potential took the relaxation's first steps, and DFT finished it. No distortion of lower symmetry was looked for, except any that an order of spins or orbitals brings, so the crystal may be unstable against one.", "The values with spin–orbit coupling rest on a further run, with no atom moved. All the others leave it out. In our tests on six compounds, our DFT code and VASP differed by 0.01 eV per atom on average in the coupling's effect on the formation energy.", "The hull is built from a list of measured and predicted phases of these elements, in the same method. Most of those were relaxed by a learned potential and then loosely by DFT, which in a few left the potential's cell as it was.", "In our tests the cohesive energies of 22 transition metals missed by 0.4 eV per atom on average, and a compound carries its elements' errors in proportion.", "The states at the Fermi level are averaged over about 0.1 eV.", "The formation energy is relative to fcc Pt, ω-Zr (lower in r²SCAN than its usual form) and fcc Al."], "values": {"formation_energy_eV_per_atom": -1.135, "energy_above_hull_meV_per_atom": 102, "cohesive_energy_eV_per_atom": 6.3, "band_gap_eV": 0.0, "states_at_fermi_level_per_eV_per_atom": 0.32, "unenhanced_sommerfeld_coefficient_mJ_per_K2_per_mol_of_atoms": 0.76, "density_g_per_cm3": 12.57, "volume_Å3_per_atom": 16.79, "magnetic_order": "none", "formation_energy_with_spin_orbit_eV_per_atom": -1.12, "band_gap_with_spin_orbit_eV": 0.0, "states_at_fermi_level_with_spin_orbit_per_eV_per_atom": 0.3, "dimensions_of_bonding": 3, "is_polar": false, "nearest_neighbours_Å": {"Pt–Al": 2.49, "Pt–Zr": 2.84}, "neighbours": {"Pt": "3 Al (1 at 2.49, 1 at 2.51 and 1 at 2.56 Å), 4 Pt (1 at 2.82, 2 at 2.91 and 1 at 2.96 Å) and 4 Zr at 2.84 to 3.08 Å", "Zr": "8 Pt at 2.84 to 3.08 Å, 3 Al (1 at 2.89, 1 at 2.91 and 1 at 2.99 Å) and 2 Zr at 3.70 Å [2 more Pt at 3.57 Å]", "Al": "6 Pt (2 at 2.49, 2 at 2.51 and 2 at 2.56 Å) and 3 Zr (1 at 2.89, 1 at 2.91 and 1 at 2.99 Å)"}, "shortest_distances_of_other_pairs_Å": {"Al–Al": 3.71}, "lowest_mixture_of_other_formulas": [{"formula": "ZrPt3Al2", "space_group": "P6_3/mmc", "share_of_atoms": 0.75, "formation_energy_eV_per_atom": -1.177, "structure_is_by_analogy": true}, {"formula": "ZrPt", "space_group": "Cmcm", "share_of_atoms": 0.25, "formation_energy_eV_per_atom": -1.207, "structure_is_from": "the Materials Project"}], "energy_above_that_mixture_meV_per_atom": 49}, "structure": {"cell": {"a": 7.075, "b": 6.995, "c": 5.429}, "sites": [["Pt", "8d", 0.194, 0.0487, 0.0806], ["Zr", "4c", 0.0393, 0.25, 0.6497], ["Al", "4c", 0.3958, 0.25, 0.3527]], "relaxed_in": "r²SCAN", "before_relaxation": {"source": "a calculated one from the Alexandria database", "space_group": "Pnma", "cell": {"a": 7.114, "b": 7.055, "c": 5.447}, "sites": [["Pt", "8d", 0.1943, 0.0491, 0.0807], ["Zr", "4c", 0.0385, 0.25, 0.6473], ["Al", "4c", 0.3961, 0.25, 0.3547]]}}, "notes_on_the_results": {"notes": ["The crystal lies 102 meV per atom above another structure of this formula, one from our own calculations in space group P6_3/mmc. That structure has a formation energy of −1.237 eV per atom and 17.2 Å³ per atom, and is listed with 8 atoms in its primitive cell. On its own mesh of k-points, that structure's gap is zero in r²SCAN.", "The relaxed crystal is itself among the listed phases, one from Alexandria.", "No lower state came from starting with parallel or opposed spins."]}, "run_times": {"relaxation_and_ground_state": ["The learned potential PET-MAD, first guess at the structure, which DFT may not use (16 atoms): 12 s on 4 vCPUs (AMD EPYC).", "Our DFT code, r²SCAN single point, 3 runs (16 atoms): from 18 s (120 k-points, light settings) to 24 s (36 k-points, spin-polarised) on 4 vCPUs (Intel Xeon), summing to 60 s.", "Our DFT code, r²SCAN single point, 9 runs: from 8 s (16 atoms, 120 k-points, spin-polarised, light settings) to 51 s (32 atoms, 64 k-points, spin-polarised, light settings) on 16 vCPUs (Intel Xeon), summing to 3.4 min.", "Our DFT code, r²SCAN relaxation (16 atoms, 160 k-points, 7 steps): 26 s on 16 vCPUs (Intel Xeon).", "Our DFT code, r²SCAN single point with band energies (16 atoms, 160 k-points, bands at 170 k-points): 22 s on 16 vCPUs (Intel Xeon).", "Our DFT code, r²SCAN single point with density of states (16 atoms, 72 k-points, 576-point k-mesh for the density of states): 15 s on 16 vCPUs (Intel Xeon).", "Our DFT code, r²SCAN+SOC single point with density of states (16 atoms, 72 k-points, 576-point k-mesh for the density of states): 55 s on 16 vCPUs (Intel Xeon).", "Together these used 90 vCPU-minutes."]}}